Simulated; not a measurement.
{"property": "capture of carriers at a defect's level", "host": "β-Ga₂O₃", "formula": "Ga2O3", "space_group": "C2/m", "defect": "Li on a site of Ga next to Li on a site of Ga", "symbol": "Li_Ga–Li_Ga", "level": "(-1/-2)", "lies_on": "site 1 of Ga's 2 kinds (4 O at a mean 1.84 Å in the crystal) and site 1 of Ga's 2 kinds (4 O at a mean 1.84 Å in the crystal)", "method": "Every value is calculated by DFT, and not measured, in our plane-wave PAW DFT code. Each is under its method's name: the screened hybrid HSE06; DD-r²SCAN, which is r²SCAN with a share of 1/ε∞ = 0.265 of unscreened exact exchange; the middle-range hybrid HISS; or plain r²SCAN, whose gap is too narrow. The cell has 170 sites, on r²SCAN's lattice, with one mean-value k-point and smooth cutoffs centred on 510 eV (HSE06 and HISS) and 540 eV (DD-r²SCAN and r²SCAN). Each charge's start came from a search of many sites, shapes and spins in r²SCAN and HSE06, on an earlier build. HSE06 relaxed those starts. To find two states that a downhill path joins, one charge's structure is then given the other charge and relaxed. Each method relaxed both states at those spins, and followed each along the line through the minima, with closed shells kept unpolarised. Lower electronic states were searched for at both minima's structures, and not at the other points. The points take a looser SCF tolerance than the default, which moved a test's energy by under 0.2 meV. Where the carrier leaves its orbital on the defect, the difference of the two curves is extended as a straight line. Levels have Kumagai and Oba's correction (Phys. Rev. B 89, 195205), and count from that method's own band edges. The ions beyond the cell are added, as a second vibration that a point charge displaces, to the relaxation energies, Huang–Rhys factors, light, barriers and cross-sections. Cross-sections follow Alkauskas, Yan and Van de Walle (Phys. Rev. B 90, 075202), on each method's anharmonic curves. All take HSE06's electron–phonon coupling with the bands within 26 meV of the edge, uncorrected for the cell's charge, and a point charge's Sommerfeld factor at HSE06's harmonic mean mass. That analysis is by our own code. There is no spin–orbit coupling, dispersion term, vibrational entropy or narrowing of the gap by vibrations.", "lab_check": {"result": "This kind missed most of the marks that were set before it was compared with measurements. Only its levels passed. The figures are HSE06's, mostly for Si, Ge and GaN, and no gate oxide or silicon nitride was checked.", "levels": "Passed in HSE06 and DD-r²SCAN, and missed in the other two. 55 of 57 were found, and missed by 0.13 eV on average (10% of the gap), and by up to 0.67. DD-r²SCAN's missed by 0.13, HISS's by 0.18 and r²SCAN's by 0.28. Differences within a host missed by 0.14 eV, which is 90% of their mean size, though those over 0.2 eV had the right sign in 93% of pairs. The only three in oxides (Ga₂O₃ and ZnO) were all about 0.4 eV too shallow (34 to 71% of their depth). HSE06's gaps of GaN and AlN are 8% too narrow, and the other hybrids' 5 to 16% too wide. Oxides' gaps may be further off.", "relaxation_energies": "Missed. 20 were too large by 0.17 eV on average (53% of the measured mean), as an offset and not a factor, and the other hybrids' were larger still. In GaN about 0.07 eV of that comes from how the measured ones are defined. Changes within a host were good to 28%, and those over 0.1 eV had the right sign in 96% of pairs. Ten phonon energies were 37% too low, largely as they leave out the ions beyond the cell.", "light": "Missed. All 16 energies were too low, by 0.45 eV on average (17%; DD-r²SCAN's missed by 12% and HISS's by 11%) and by up to 1.3 in ZnO, though changes over 0.2 eV within a host all had the right sign. Ten widths in GaN were within 11% on average, but their order was unreliable.", "cross_sections": "Missed badly. 30 of 44 got a value. The 16 that release under three times their relaxation energy were off by a median factor of 10, and by up to 10⁵. The other 14 were off by a median factor of about 6,000, and by up to 10¹⁰ or more, nearly all too low, as were all 7 at attractive centres.", "barriers": "Missed. The cross-sections' own had a value for only 11, which missed by 0.02 eV on average, or as much as their size. Of the 16 classical barriers on the curves, 8 were under 0.1 eV, and the rest were 0.12 to 2.3 eV. So a high barrier or a small cross-section here doesn't show that the real capture is slow."}, "known_error": "A random sample, of 69 levels of 25 defects, was repeated in HSE06 in a cell about twice as large, at one k-point. In gaps over 2 eV the levels moved by 0.3% of the gap on average, the relaxation energies by 1.5% of their mean and the barriers by 5% of theirs. In narrower gaps those were 1.3%, 7% and 27%, the last mostly in a few cases. Cross-sections typically moved under twofold, but at worst by over 10⁵ (in Ge). By the later, fuller set of those repeats, about one in nine distances between the minima, and one in seven Huang–Rhys factors, moved by 10% or more. Searching 26 crossings in all coordinates changed their barriers by about 20% of their mean, and lowered 5 by over 0.1 eV. In a small cell, VASP's HSE06 repeated 172 sums of the two relaxation energies to 0.3% of their mean in the wider gaps, and to 0.5% in the narrower. In one more it ended in another electronic state, and was 55% higher. A barrier that rests on an extended curve is rough. Searching 61 defects again, with three times the random moves, found a lower state at 7 of their 183 stable charges (4%).", "definitions": "Q is the mass-weighted distance along the straight line from the higher charge's minimum (x = 0) to the lower's (x = 1). A charge's relaxation energy is its energy at the other's structure above its own minimum. Its phonon energy is from the cell's curvature along Q about that minimum, and its Huang–Rhys factor counts the phonons in its relaxation. A barrier on the curves is the least classical energy at which the two states meet, with the carrier at its band's edge. Tunnelling or a crossing off the line can make a real activation energy far lower, and a repulsive centre's field adds to it. Marcus's is (released − λ)²/4λ, for the mean relaxation energy λ, where the two are within twofold. A capture is inverted if it releases more than the final charge's relaxation energy. Light's energies are vertical ones, between the level and that band's edge. They're given where they lie in the gap and both charges keep the carrier on the defect, and don't show that it glows. A width is at half height, for a Gaussian. It takes one vibration along the line for all those in the cell, and so is narrower than they would give wherever soft and stiff ones both take part. A cross-section is for direct capture by many phonons alone, into one final structure, and is the coefficient over √(3kT/m), with the density-of-states mass. It leaves out capture through excited or hydrogen-like states, other vibrations, Auger capture and light, so a real one can be far larger. The carrier is taken to be in its band, though many oxides trap holes by themselves. A host's atom between the sites, with an empty site beside it, has sometimes just swung aside by about 1 Å, with its bonds whole. A small v is a vacancy.", "notes_with_values_in_HSE06_unless_they_name_another_method": ["In this host HSE06 traps a hole with no defect, about 0.24 eV from its band's edge. So a defect binds one only by as much as its level is deeper than that.", "Some of these results are doubtful; see the notes after them."], "band_gap_eV": {"HSE06": 4.21, "DD-r²SCAN": 5.54, "HISS": 5.39, "r²SCAN": 3.02}, "level_above_valence_band_eV": {"HSE06": 2.18, "DD-r²SCAN": 2.89, "HISS": 2.67, "r²SCAN": 1.45}, "distance_between_the_minima_u½Å": {"HSE06": 2.52, "DD-r²SCAN": 2.52, "HISS": 2.58, "r²SCAN": 2.32}, "longest_move_of_an_atom_Å": {"HSE06": 0.31, "DD-r²SCAN": 0.31, "HISS": 0.32, "r²SCAN": 0.28}, "part_of_each_relaxation_energy_from_ions_beyond_the_cell_eV": 0.3, "states": [{"charge": -1, "net_spin_μB": 1, "structure_in_HSE06": "One Li lies on a 4-fold site of Ga, with 4 O at 1.87 to 2.10 Å. One Li lies on a 4-fold site of Ga, with 4 O at 1.87 to 2.10 Å. Those two atoms are 3.55 Å apart. Of the host's other atoms, these have drawn together: O–O from 2.81 to 1.46 Å.", "relaxation_energy_eV": {"HSE06": 1.19, "DD-r²SCAN": 1.32, "HISS": 1.39, "r²SCAN": 0.84}, "phonon_energy_meV": {"HSE06": 41, "DD-r²SCAN": 43, "HISS": 44, "r²SCAN": 37}, "Huang_Rhys_factor": {"HSE06": 25.0, "DD-r²SCAN": 27.0, "HISS": 29.0, "r²SCAN": 18.0}}, {"charge": -2, "net_spin_μB": 0, "structure_in_HSE06": "One Li lies on a 4-fold site of Ga, with 4 O at 1.84 to 2.13 Å. One Li lies on a 4-fold site of Ga, with 4 O at 1.84 to 2.13 Å. Those two atoms are 3.55 Å apart. Of the host's other atoms, these have drawn together: O–O from 2.81 to 1.46 Å.", "relaxation_energy_eV": {"HSE06": 1.62, "DD-r²SCAN": 1.72, "HISS": 1.83, "r²SCAN": 1.35}, "phonon_energy_meV": {"HSE06": 38, "DD-r²SCAN": 39, "HISS": 39, "r²SCAN": 37}, "Huang_Rhys_factor": {"HSE06": 39.0, "DD-r²SCAN": 40.0, "HISS": 43.0, "r²SCAN": 32.0}}], "electron_capture": {"reaction": "Li_Ga–Li_Ga(-1) + e⁻ → Li_Ga–Li_Ga(-2)", "centre": "repulsive", "energy_released_eV": {"HSE06": 2.03, "DD-r²SCAN": 2.65, "HISS": 2.72, "r²SCAN": 1.57}, "barrier_on_the_curves_eV": {"HSE06": 0.02, "HISS": 0.08, "r²SCAN": 0.01}, "Marcus's_barrier_eV": {"HSE06": 0.07, "DD-r²SCAN": 0.21, "HISS": 0.19, "r²SCAN": 0.05}, "emitted_light_eV": {"HSE06": 0.4, "DD-r²SCAN": 0.93, "HISS": 0.89, "r²SCAN": 0.22}, "absorbed_light_that_frees_the_carrier_eV": {"HSE06": 3.22, "DD-r²SCAN": 3.97, "HISS": 4.12, "r²SCAN": 2.41}, "doubts_on_the_cross_section": "The coupling along the line is very weak, as it is where symmetry forbids it, so other vibrations, or a band just past the edge, may carry the capture.", "direct_multiphonon_cross_section_at_300_K_cm²": {"HSE06": 2.5e-20, "DD-r²SCAN": 3.1e-21, "HISS": 4.5e-21, "r²SCAN": 3.2e-20}, "its_range_among_the_hybrids_in_decades": 0.9, "in_HSE06": {"coupling_eV_per_u½Å": 0.0005, "coupling_taken_at": "Li_Ga–Li_Ga(-2)", "Sommerfeld_factor_at_300_K": 0.029, "coefficient_at_300_K_cm³_per_s": 5.6e-13, "cross_section_cm²": {"150 K": 8.8e-21, "450 K": 3.8e-20}, "its_activation_energy_near_300_K_eV": 0.03}}, "hole_capture": {"reaction": "Li_Ga–Li_Ga(-2) + h⁺ → Li_Ga–Li_Ga(-1)", "centre": "attractive", "energy_released_eV": {"HSE06": 2.18, "DD-r²SCAN": 2.89, "HISS": 2.67, "r²SCAN": 1.45}, "barrier_rests_on_an_extended_curve_in": "DD-r²SCAN, HISS and r²SCAN", "barrier_on_the_curves_eV": {"HSE06": "not found, as the level stops moving"}, "Marcus's_barrier_eV": {"HSE06": 0.11, "DD-r²SCAN": 0.31, "HISS": 0.17, "r²SCAN": 0.03}, "emitted_light_eV": {"HSE06": 0.99, "DD-r²SCAN": 1.57, "HISS": 1.27, "r²SCAN": 0.61}, "its_width_at_0_K_eV": {"HSE06": 0.48, "DD-r²SCAN": 0.53, "HISS": 0.54, "r²SCAN": 0.42}, "absorbed_light_that_frees_the_carrier_eV": {"HSE06": 3.81, "DD-r²SCAN": 4.61, "HISS": 4.5, "r²SCAN": 2.8}, "doubts_on_the_cross_section": "An attractive centre often captures much faster through its hydrogen-like states.", "direct_multiphonon_cross_section_at_300_K_cm²": {"DD-r²SCAN": 2.1e-19, "HISS": 4.9e-18, "r²SCAN": 2.9e-15}, "its_range_among_the_hybrids_in_decades": 1.4, "in_HSE06": {"coupling_eV_per_u½Å": 0.0081, "coupling_taken_at": "Li_Ga–Li_Ga(-1)", "Sommerfeld_factor_at_300_K": 56.0}}, "agreement_between_methods": {"the_level_lies": {"in the gap's upper half": "HSE06 and DD-r²SCAN", "in the gap's lower half": "HISS and r²SCAN"}, "the_lower_barrier_on_the_curves_is": {"the electron's": "DD-r²SCAN, HISS and r²SCAN"}, "the_electron's_capture_is": {"inverted": "HSE06, DD-r²SCAN, HISS and r²SCAN"}, "the_hole's_capture_is": {"inverted": "HSE06, DD-r²SCAN, HISS and r²SCAN"}, "range_of_λ_among_the_hybrids_as_percent_of_its_mean": 14}, "atoms_in_HSE06": {"orbital_that_takes_the_carrier": "By Löwdin's projections at x = 0.5 and one k-point, which can make like atoms differ, it has 44% on O6 (mostly p) and 43% on O5 (mostly p), and 1% on the half of the atoms that is furthest from the defect.", "bonds_and_near_distances_that_change_most_Å_from_-1_to_-2": ["O5–O6 2.24 → 2.86", "Ga3–O6 1.945 → 1.839", "O5–Ga4 1.941 → 1.839", "O6–Li2 1.912 → 1.836", "O5–Li1 1.910 → 1.836", "Ga1–O6 1.839 → 1.774", "Ga2–O5 1.838 → 1.774"], "columns": "atom | place at x = 0, in Å from the defect's middle | move to x = 1, in Å | moments at x = 0 and 1, in μB | Bader charges likewise", "nearest_atoms": ["Li1 | -0.79 0.00 -1.59 | 0.03 0.04 -0.01 | 0.00 0.00 | 0.89 0.89", "Li2 | 0.79 0.00 1.59 | -0.03 0.04 0.02 | 0.00 0.00 | 0.89 0.89", "O1 | -1.11 -0.04 -3.43 | -0.04 -0.01 -0.01 | 0.00 0.00 | -1.39 -1.38", "O2 | 1.11 -0.04 3.44 | 0.04 -0.01 0.03 | 0.00 0.00 | -1.39 -1.38", "O3 | -2.17 -0.06 -0.32 | 0.02 -0.01 0.01 | 0.00 0.00 | -1.36 -1.36", "O4 | 2.17 -0.06 0.32 | -0.02 0.00 -0.01 | 0.00 0.00 | -1.36 -1.36", "O5 | 0.27 1.51 -1.10 | 0.08 -0.02 -0.30 | 0.46 0.00 | -1.06 -1.37", "O6 | -0.27 1.51 1.08 | -0.08 -0.02 0.29 | 0.47 0.00 | -1.06 -1.37", "O7 | -0.17 -1.65 0.71 | 0.00 -0.01 0.00 | 0.00 0.00 | -0.72 -0.72", "O8 | 0.17 -1.65 -0.71 | 0.00 -0.01 0.00 | 0.00 0.00 | -0.72 -0.72", "Ga1 | 0.69 2.98 1.62 | -0.05 -0.05 0.02 | 0.01 0.00 | 1.97 1.96", "Ga2 | -0.70 2.98 -1.63 | 0.05 -0.04 -0.02 | 0.01 0.00 | 1.97 1.96", "Ga3 | -2.21 1.44 0.96 | 0.06 0.00 0.04 | 0.01 0.00 | 2.04 2.03", "Ga4 | 2.20 1.44 -0.97 | -0.06 0.00 -0.04 | 0.01 0.00 | 2.04 2.03", "O9 | -2.46 -0.06 2.20 | -0.10 -0.02 0.02 | 0.01 0.00 | -1.34 -1.35"]}, "curves_in_HSE06": {"columns": "x | Q in u½Å | the cell's energy in eV above its own minimum, of Li_Ga–Li_Ga(-1) | of Li_Ga–Li_Ga(-2). Brackets mark a point that the curve leaves out, as one charge's electrons are changing their state there or before it, and a dash one that wasn't obtained.", "points": ["-1.07 | -2.71 | 2.586 | –", "-0.85 | -2.15 | 1.455 | (5.034)", "-0.61 | -1.54 | 0.651 | (3.916)", "-0.36 | -0.90 | 0.191 | 2.671", "0.00 | 0.00 | 0.000 | 1.327", "0.25 | 0.63 | 0.073 | 0.702", "0.50 | 1.26 | 0.267 | 0.296", "0.75 | 1.89 | 0.552 | 0.070", "1.00 | 2.52 | 0.896 | 0.000", "1.35 | 3.40 | 1.383 | 0.124", "1.77 | 4.48 | (1.966) | 0.578", "2.23 | 5.62 | – | 1.385", "2.71 | 6.85 | – | 2.599"]}, "host_crystal": {"primitive_cell_Å": ["0.0000 3.0398 0.0000", "-1.3888 0.0000 5.6410", "6.1283 -1.5199 0.0022"], "supercell_matrix": [[-2, -2, -1], [-4, 1, 0], [1, -1, -2]], "nearest_image_Å": 12.6, "means_over_directions_in_r²SCAN": {"optical_permittivity": 3.78, "static_permittivity": 11.0, "mean_longitudinal_optical_phonon_meV": 80}, "masses_of_one_band_and_valley_in_HSE06": {"electron": {"density_of_states": 0.27, "harmonic_mean": 0.27}, "hole": {"density_of_states": 3.7, "harmonic_mean": 3.6}}}, "notes_on_the_results": {"notes_with_values_in_HSE06_unless_they_name_another_method": ["Li_Ga–Li_Ga(-1) is never the lowest charge (a negative U), by at least 0.04 eV: 0 and -2 are equal at 2.02 eV from the valence band's edge, though their lowest states and its own aren't all on one kind of site.", "This Li_Ga–Li_Ga(-2) lies 0.20 eV above the lowest that was found at that charge, which lies on site 1 of Ga's 2 kinds (4 O at a mean 1.84 Å in the crystal) and site 2 of Ga's 2 kinds (6 O at a mean 2.00 Å in the crystal). The level between the two charges' lowest states, which needs a change of site, is at 1.98 eV from the valence band's edge.", "In HSE06 the level stops moving along the line before it reaches the valence band. An excited state, which an extended curve may follow, or other motions could still take it there, so this doesn't show that holes are captured slowly."]}, "run_times": ["HSE06 relaxation and search for lower electronic states in our DFT code, 3 runs (170 atoms): 24 to 37 s each on one H100.", "HSE06 in our DFT code: both charges' relaxations, the points of both curves, and the searches for lower electronic states (170 atoms): 188 s on one H100.", "HSE06 relaxation of the perfect supercell, and band edges in the primitive cell, in our DFT code (170 atoms): 19 s on one H200.", "HSE06 electron–phonon couplings with the band edges in our DFT code (170 atoms): 166 s on one H100.", "DD-r²SCAN in our DFT code: both charges' relaxations, the points of both curves, and the searches for lower electronic states (170 atoms): 234 s on one H100.", "DD-r²SCAN relaxation of the perfect supercell, and band edges in the primitive cell, in our DFT code (170 atoms): 17 s on one H200.", "HISS in our DFT code: both charges' relaxations, the points of both curves, and the searches for lower electronic states (170 atoms): 266 s on one H100.", "HISS relaxation of the perfect supercell, and band edges in the primitive cell, in our DFT code (170 atoms): 51 s on one H200.", "r²SCAN in our DFT code: both charges' relaxations, the points of both curves, and the searches for lower electronic states (170 atoms): 1,143 s on 32 vCPUs (AMD EPYC 9755).", "r²SCAN relaxation of the perfect supercell, and band edges in the primitive cell, in our DFT code (170 atoms): 20 s on 32 vCPUs (AMD EPYC)."]}